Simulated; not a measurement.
{"formula": "LaSc3S6", "space_group": "P2_1/m", "property": "lattice thermal conductivity", "of": {"temperature_K": 300}, "method": {"name": "the phonons' Boltzmann equation with three-phonon, four-phonon and isotope scattering, and wave-like tunnelling between branches, on forces from r²SCAN", "program": "The DFT code, phono3py 4.13 and FourPhonon 1.3, with our own scripts for the force constants", "known_error": "In our test of r²SCAN near 300 K on 44 crystals that are bonded in three dimensions, it lay typically 13% above single crystals' measured values and 50% above polycrystals', and one in ten was off by a factor of 2."}, "notes": ["The crystal is taken as perfectly ordered, and any mixing of its elements on one kind of site, as in a solid solution, would usually lower the conductivity, and greatly if their masses differ widely.", "The conductivity is a mean over directions, for the perfect lattice as it is at 0 K, whether or not that survives to this temperature.", "The force constants were fitted to the forces in 70 randomly displaced supercells, with Born charges found by perturbation theory with r²SCAN.", "The strongest bonds set the cubic forces' share, which says little of a loosely held atom.", "The carriers' medians are weighted by the heat that each mode carries, and that of the free path needn't be the product of the other two. These medians follow whichever modes still carry the heat, so more scattering can raise them.", "The carriers' speed along a direction is only its part that way, and the figures that name no direction are of the mean.", "Branches are counted from the lowest at each wavevector.", "The phonons' mesh has 325 wavevectors, and a listed mode's share of the heat is that of all its equivalent wavevectors together. The modes nearest Γ also stand for the longer waves that the mesh misses, so their shares, and those of the lowest frequencies, depend on the mesh.", "Tunnelling between branches is in the conductivity, and is left out of the shares of the heat and of the medians.", "An element's sites are numbered in the order in which the structure lists them.", "Wavevectors q are in the reciprocal axes of the conventional cell."], "values": {"conductivity_W_per_m_K": 3.0, "conductivity_by_axis_W_per_m_K": {"a": 1.9, "b": 4.3, "c": 2.9}, "principal_conductivities_W_per_m_K": [1.9, 2.9, 4.3], "isotopically_pure_conductivity_W_per_m_K": 3.0, "conductivity_in_100_nm_grains_W_per_m_K": 2.3, "conductivity_by_axis_within_one_100_nm_grain_W_per_m_K": {"a": 1.5, "b": 3.4, "c": 2.0}, "frequency_below_which_heat_is_carried_in_100_nm_grains_cm-1": {"50%": 78, "90%": 189}, "percent_of_heat_by_the_lowest_three_branches_in_100_nm_grains": 48, "lattice_thermal_diffusivity_mm2_per_s": 1.7, "isochoric_heat_capacity_MJ_per_m3_K": 1.78, "heat_carriers": {"median_free_path_nm": 22, "median_speed_km_per_s": 2.8, "median_lifetime_ps": 7.6, "percent_of_heat_capacity_that_carries_half_the_heat": 0.89}, "heat_carriers_along_the_best_direction": {"median_speed_km_per_s": 1.9, "median_lifetime_ps": 5.1, "percent_of_heat_capacity_that_carries_half_the_heat": 1.5}, "heat_carriers_along_the_worst_direction": {"median_speed_km_per_s": 1.9, "median_lifetime_ps": 9.6, "percent_of_heat_capacity_that_carries_half_the_heat": 0.35}, "frequency_below_which_heat_is_carried_cm-1": {"50%": 59, "90%": 162}, "percent_of_heat_by_frequency_cm-1": {"0 to 25": 9, "25 to 50": 31, "50 to 75": 19, "75 to 100": 13, "100 to 125": 9, "125 to 150": 7, "150 to 175": 4, "175 to 200": 2, "200 to 225": 1, "225 to 250": 1, "over 250": 4}, "percent_of_heat_by_branch": {"1": 15, "2": 25, "3": 21, "4": 4, "5": 5, "6": 3, "7 to 60": 28}, "modes_that_carry_the_most_heat": [{"branch": 3, "at": "q = (0, 1/13, 0)", "equivalent_wavevectors": 2, "frequency_cm-1": 42, "speed_km_per_s": 6.1, "lifetime_ps": 26, "percent_of_heat": 4.2}, {"branch": 3, "at": "q = (0, 0, 1/5)", "equivalent_wavevectors": 2, "frequency_cm-1": 41, "speed_km_per_s": 6.1, "lifetime_ps": 23, "percent_of_heat": 3.4}, {"branch": 3, "at": "q = (0, 1/13, 1/5)", "equivalent_wavevectors": 4, "frequency_cm-1": 58, "speed_km_per_s": 5.8, "lifetime_ps": 14, "percent_of_heat": 3.3}, {"branch": 2, "at": "q = (0, 1/13, 0)", "equivalent_wavevectors": 2, "frequency_cm-1": 24, "speed_km_per_s": 3.6, "lifetime_ps": 46, "percent_of_heat": 2.5}, {"branch": 2, "at": "q = (0, 0, 1/5)", "equivalent_wavevectors": 2, "frequency_cm-1": 23, "speed_km_per_s": 3.5, "lifetime_ps": 44, "percent_of_heat": 2.1}, {"branch": 1, "at": "q = (0, 0, 1/5)", "equivalent_wavevectors": 2, "frequency_cm-1": 21, "speed_km_per_s": 3.5, "lifetime_ps": 42, "percent_of_heat": 2.0}, {"branch": 2, "at": "q = (1/5, 0, −1/5)", "equivalent_wavevectors": 2, "frequency_cm-1": 26, "speed_km_per_s": 3.4, "lifetime_ps": 42, "percent_of_heat": 2.0}, {"branch": 2, "at": "q = (1/5, 1/13, 0)", "equivalent_wavevectors": 4, "frequency_cm-1": 33, "speed_km_per_s": 3.3, "lifetime_ps": 24, "percent_of_heat": 1.9}], "heat_capacity_weighted_anharmonic_linewidth_percent_of_frequency": 1.6, "cubic_forces_at_classical_thermal_displacements_percent_of_harmonic": 17, "four_phonon_percent_of_heat_carrying_phonons_scattering": 5, "tunnelling_percent_of_conductivity": 10}, "structure": {"cell": {"a": 10.72, "b": 3.838, "c": 10.926, "beta": 109.42}, "sites": [["La", "2e", 0.0553, 0.25, 0.2008], ["Sc", "2e", 0.1612, 0.25, 0.5912], ["Sc", "2e", 0.4513, 0.25, 0.3364], ["Sc", "2e", 0.6766, 0.25, 0.9986], ["S", "2e", 0.1286, 0.25, 0.9649], ["S", "2e", 0.3892, 0.25, 0.5536], ["S", "2e", 0.477, 0.25, 0.1117], ["S", "2e", 0.7189, 0.25, 0.7654], ["S", "2e", 0.7952, 0.25, 0.252], ["S", "2e", 0.9189, 0.25, 0.5847]], "relaxed_in": "r²SCAN", "starting_structure": "a calculated one from the Alexandria database"}, "ground_state": {"method": "r²SCAN", "program": "dft", "energy_above_hull_meV_per_atom": 32, "magnetic_order": "none"}, "notes_on_the_results": {"notes": ["The direction of the lowest principal value lies 7° from the normal to b and c.", "The conductivity would be 5% higher without four-phonon scattering, and 1% lower in the relaxation-time approximation.", "Our own correction for the longest sound waves, which phono3py's mesh samples poorly, gives 13% of the conductivity.", "The grains' walls are taken to scatter every phonon. The conductivity in grains includes 0.31 W/(m K) of tunnelling, which was calculated again with the walls' scattering added to the modes' widths. The values by axis within one grain include tunnelling.", "Tunnelling isn't calculated again for the mean values without four-phonon scattering and with one isotope of each element, but is held at 0.31 W/(m K).", "By the fitted force constants, the lowest optical mode at Γ is 76 cm⁻¹, moving the atoms mostly along b, with 46% of its kinetic energy on Sc (25% on Sc3 and 12% on Sc1), 39% on S (19% on S3) and 14% on La; and the lowest mode of the waves that double the cell, at q = (1/2, 0, 0), is 38 cm⁻¹, moving the atoms mostly along c, with 46% of its kinetic energy on La, 32% on S (10% on S1) and 22% on Sc (12% on Sc1). Under 40 cm⁻¹ the fit can be off by tens of cm⁻¹, and can hide a weak instability. A mode can be low because its atoms are heavy, so these shares needn't show which atom is held most loosely.", "A separate calculation of its harmonic spectrum, by frozen waves, found no imaginary mode at its own wavevectors.", "The remaining notes are on the crystal's structure and ground state.", "At its size, the gap in r²SCAN is typically 20 to 40% too narrow, by our tests, and can be under half the real one."]}, "run_times": {"this_property": ["Drawing of randomly displaced supercells: 1 s on 4 vCPUs (AMD EPYC).", "r²SCAN single point, 74 runs: from 10 s (60 atoms, 2×2×2 k-mesh) to 2.9 min (100 atoms, 18 k-points) on 16 vCPUs, summing to 50 min.", "r²SCAN DFPT permittivity and Born charges with their ground state (20 atoms, 56 k-points, further k-points of its own for the field's response): 1.9 min on 16 vCPUs (Intel Xeon).", "phono3py and FourPhonon, phonon Boltzmann transport with three-phonon scattering and randomly sampled four-phonon processes, after a fit of force constants to given forces (20 atoms, 325 three-phonon q-points): 14 min on 16 vCPUs (AMD EPYC).", "Together these used 18 vCPU-hours."]}}